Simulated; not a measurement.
{"material": "amorphous In₆₂Sn₂₄W₁₄ oxide", "nominal_atomic_percent": {"In": 21.91, "O": 64.66, "Sn": 8.48, "W": 4.95}, "how_its_cells_were_made": "The learned potential PET-MAD-S 1.6 cooled 6 melts of about 100 atoms (starting temperature 3500 to 4400 K) at 78 to 240 K/ps, with its pressure corrected to DFT's, to 45% of their starting temperature, and then to 300 K in a few ps. VASP, in r²SCAN+rVV10 without spin, then relaxed each glass's atoms and volume at 0 K. Springs kept the hot anions from pairing. So fast a quench leaves more disorder than a real glass has, and the composition may really crystallise or unmix.", "cell": "Number 3 of 6. One cell's values scatter about the glass's.", "atoms_in_the_cell": {"In": 22, "O": 64, "Sn": 8, "W": 5}, "structure": {"method": "A learned potential's quench, last relaxed in r²SCAN+rVV10 by our DFT code.", "cubic_cell_side_angstrom": 10.874, "positions_angstrom": {"In": [[9.23, 8.6, 9.62], [3.54, 6.87, 6.52], [5.92, 8.63, 4.97], [5.38, 0.88, 6.04], [2.55, 7.02, 3.46], [0.14, 2.31, 3.82], [8.55, 7.17, 6.16], [3.14, 0.28, 8.73], [5.84, 5.37, 0.18], [2.35, 10.19, 4.4], [2.47, 4.21, 1.76], [10.37, 8.34, 3.57], [10.75, 6.13, 0.87], [5.18, 10.85, 2.71], [8.59, 10.78, 4.99], [0.88, 1.51, 6.93], [9.25, 5.28, 8.77], [2.54, 3.35, 9.62], [7.33, 2.31, 3.24], [4.99, 3.97, 7.72], [8.68, 5.3, 3.54], [3.05, 3.73, 5.0]], "O": [[3.75, 5.06, 3.28], [7.14, 7.09, 10.67], [1.41, 8.74, 3.06], [1.8, 7.49, 10.79], [1.16, 3.5, 6.13], [8.47, 3.4, 9.19], [7.4, 9.24, 8.75], [7.81, 9.04, 5.69], [4.59, 5.04, 5.88], [1.4, 4.78, 10.67], [10.45, 6.87, 9.8], [8.95, 3.65, 2.13], [7.15, 6.71, 4.62], [5.04, 8.83, 9.81], [4.21, 6.64, 10.37], [4.04, 2.42, 6.34], [9.32, 4.8, 0.05], [6.96, 4.16, 4.04], [9.15, 9.9, 3.09], [0.37, 4.89, 8.03], [3.8, 8.16, 1.73], [0.25, 1.03, 2.2], [9.91, 1.91, 10.83], [4.45, 10.23, 4.86], [1.2, 5.83, 2.37], [10.6, 9.46, 5.57], [6.6, 0.64, 4.3], [9.1, 1.76, 4.36], [4.48, 2.44, 9.31], [2.7, 2.0, 0.53], [5.39, 7.73, 7.0], [8.01, 1.37, 1.45], [2.27, 7.72, 8.08], [2.03, 3.02, 3.35], [7.44, 0.61, 6.83], [5.0, 0.02, 7.97], [7.53, 1.16, 9.42], [3.08, 10.83, 2.52], [10.4, 4.26, 4.44], [6.07, 5.39, 8.89], [9.23, 5.1, 6.57], [5.27, 2.08, 2.45], [3.08, 4.99, 8.31], [6.73, 3.35, 0.34], [1.66, 1.71, 8.79], [9.17, 7.03, 2.14], [4.39, 7.29, 4.45], [0.16, 10.07, 0.37], [6.3, 9.07, 2.8], [1.19, 0.92, 5.01], [2.19, 8.4, 5.6], [2.88, 10.05, 10.51], [1.89, 10.38, 7.22], [0.06, 7.09, 6.85], [8.33, 9.42, 0.49], [8.26, 7.02, 8.2], [6.87, 3.14, 7.09], [10.62, 9.36, 8.31], [9.74, 1.9, 7.28], [1.81, 5.83, 5.34], [6.34, 6.16, 2.12], [5.41, 0.33, 0.38], [4.14, 4.16, 0.51], [9.98, 6.63, 4.67]], "Sn": [[6.29, 7.44, 8.77], [4.9, 2.28, 0.49], [1.54, 6.18, 9.12], [6.19, 10.53, 9.56], [9.52, 0.05, 1.36], [1.75, 0.27, 1.07], [7.38, 7.92, 1.61], [5.55, 5.6, 4.01]], "W": [[0.79, 8.82, 6.93], [3.47, 8.19, 0.02], [8.05, 2.01, 7.85], [8.63, 3.06, 0.34], [0.17, 5.12, 5.99]]}}, "density": {"method": "The volume that VASP's r²SCAN+rVV10 gave after the learned potential's quench.", "known_error": "It was 4% from the measured density (root mean square) in 45 oxide glasses and dense films.", "g_per_cm3": 7.0}, "thermal_conductivity": {"method": "Calculated by the harmonic theory of Allen and Feldman, in r²SCAN+rVV10 without spin, by our plane-wave PAW DFT code. That relaxed the cell's atoms again at its volume, to 0.003 eV/Å, and found its force constants by perturbation theory, at 500 eV and Γ. They were interpolated to 4×4×4 wavevectors, with the long-ranged forces of the Born charges. A mode's diffusivity sums its couplings to the others by the heat flux, and we gave that sum's delta function a Gaussian's standard deviation of 1 meV, which is four spacings of the lower half of the modes. The modes have Bose–Einstein statistics, and the structure is frozen at every temperature. Anharmonicity, the long free paths of sound waves, any electrons' heat and a film's interfaces are left out.", "known_error": "It usually reads low, and it failed its check on films. For about 55 bulk oxide glasses at room temperature, it gave a median 0.8 of the measured value, and 0.65 to 1.1 for eight in ten. About a quarter of those were measured as diffusivities, which we multiplied by our own heat capacities. For 19 oxide and nitride films the median was 0.8 too, but that range was 0.5 to 1.6, and it predicted the changes between one laboratory's films no better than assuming none. In–Zn and In–Ga–Zn oxides read 0.45 to 0.75, and no oxide of Hf or Zr could be checked. Other temperatures are nearly unchecked, and the cold values can be much lower still, as Si₃N₄'s was at 100 K.", "at_300_k_w_per_m_k": 0.755, "along_x_y_and_z_at_300_k_w_per_m_k": [0.754, 0.777, 0.734], "by_temperature_w_per_m_k": {"100 K": 0.42, "150 K": 0.552, "200 K": 0.644, "250 K": 0.709, "300 K": 0.755, "400 K": 0.812, "500 K": 0.844, "600 K": 0.862}}, "dielectric_response": {"method": "Perturbation theory in r²SCAN+rVV10 by our DFT code, on a shifted 2×2×2 mesh, with the ions' part from the harmonic modes at Γ. One soft mode can dominate that part in a cell.", "known_error": "These weren't themselves checked against measurements. In 356 oxide cells both constants were a median 2% above those of a method in VASP, whose static constant erred by about 25% against measured oxides. That one was 1.6 to 1.8 times too high for five of nine films with much La or Zr, and only 0.4 to 0.6 of the four highest measured constants, those of Nb₂O₅, SrTa₂O₆, LaLuO₃ and a bismuth borate.", "electronic_dielectric_constant": 4.48, "static_dielectric_constant": 17.2, "mean_born_charges_e": {"In": 3.43, "O": -2.17, "Sn": 4.13, "W": 6.06}}, "notes_on_the_results": {"remarks": ["1 of the 6 melts showed Bragg peaks at first, and ended amorphous only when cooled again, faster."]}, "run_times": ["r²SCAN+rVV10 relaxation, perturbation theory with a field and Allen–Feldman sums in our DFT code (99 atoms): 569 s on 16 vCPUs (AMD EPYC)."]}